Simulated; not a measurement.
{"formula": "Sr2LuReO6", "space_group": "P2_1/c", "property": "band gap", "method": {"name": "HSE06, without phonons or spin–orbit coupling", "program": "dft", "known_error": "In our one test on a magnet of a 4d or 5d metal HSE06's gap was about 2 eV wider than the measured one, and in 44 magnetic insulators of 3d metals it missed by 0.7 eV on average."}, "notes": ["Whether the gap is direct is judged in the zone of the magnetic cell, which is twice as large as the crystal's primitive cell and folds its bands.", "Spin–orbit coupling, which is left out, may change this gap.", "The remaining notes are on the crystal's structure and ground state.", "The magnetic orders were compared without spin–orbit coupling, which is strong on Re, and can change which is lowest.", "r²SCAN can choose the wrong magnetic order, or give one to a crystal that really has none."], "caution": "Some of these results are doubtful; see the notes after them.", "structure": {"cell": {"a": 5.777, "b": 5.787, "c": 9.947, "beta": 125.63}, "sites": [["Sr", "4e", 0.2572, 0.0268, 0.7496], ["Lu", "2a", 0, 0, 0], ["Re", "2d", 0.5, 0, 0.5], ["O", "4e", 0.1975, 0.013, 0.2648], ["O", "4e", 0.2691, 0.7117, 0.0381], ["O", "4e", 0.3304, 0.2359, 0.0362]], "relaxed_in": "r²SCAN", "starting_structure": "a calculated one from the Open Quantum Materials Database"}, "values": {"band_gap_eV": 1.41, "gap_type": "indirect, but nearly direct", "least_direct_gap_eV": 1.43, "band_gap_with_spin_orbit_eV": null}, "ground_state": {"method": "r²SCAN", "program": "dft", "energy_above_hull_meV_per_atom": 4, "band_gap_eV": 0.21, "band_gap_with_spin_orbit_eV": 0.19, "magnetic_order": "antiferromagnetic"}, "notes_on_the_results": {"notes": ["HSE06 can hold up moments and open a false gap in a compound of a 4d or 5d metal that is really a metal, as many ruthenates and molybdates are.", "HSE06 with spin–orbit coupling isn't set up here for magnets. The change that the coupling makes in r²SCAN would leave a gap of 1.39 eV, but what it does to this partly filled shell there needn't hold in HSE06.", "The remaining notes are on the crystal's structure and ground state.", "The ground state's band edges weren't searched for again with spin–orbit coupling, so its gap with that may be too wide."]}, "run_times": {"this_property": ["HSE06 single point with band energies (40 atoms, 18 k-points, bands at 11 k-points, spin-polarised): 70 s on 32 vCPUs (AMD EPYC)."]}}